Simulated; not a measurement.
{"formula": "YMg4Cu", "space_group": "Cmmm", "property": "surface energy and work function", "of": {"face": "(0 1 0)", "termination": "2 Mg, with 3 Mg at 1.55 Å beneath it as cut"}, "method": {"name": "r²SCAN on a slab", "program": "dft", "known_error": "In our r²SCAN tests, work functions were 0.2 eV too low on average and up to 0.7 (37 faces of 16 crystals), and five elements' mean surface energies within 21% of measurement; compounds' are untested."}, "notes": ["The surface stress is rough: in our test on one face of a metal, it went from 0.8 to 1.9 N/m with the mesh and the thickness.", "The cut breaks 45.9 Mg–Mg (3.11 to 3.55 Å) bonds per nm², for the two new faces together.", "The slab is bare and stoichiometric. A learned potential (PET-OMat) chose its cut and starting positions, from which r²SCAN relaxed it. A reconstruction may have been missed, and no other thickness was tried."], "caution": "The crystal's structure or ground state is in some doubt; see the notes after the results.", "values": {"surface_energy_J_per_m2": 0.91, "work_function_eV": 3.43, "tensile_surface_stress_averaged_over_directions_N_per_m": 0.8, "outer_atoms_move_out_from_slab_middle_A": {"Mg": -0.07}}, "structure": {"cell": {"a": 13.502, "b": 20.225, "c": 3.873}, "sites": [["Y", "4g", 0.3013, 0, 0], ["Y", "4i", 0, 0.3675, 0], ["Mg", "2a", 0, 0, 0], ["Mg", "2c", 0.5, 0, 0.5], ["Mg", "4i", 0, 0.1654, 0], ["Mg", "8p", 0.2453, 0.1687, 0], ["Mg", "8q", 0.119, 0.2558, 0.5], ["Mg", "8q", 0.1314, 0.0802, 0.5], ["Cu", "8q", 0.1591, 0.3947, 0.5]], "relaxed_in": "r²SCAN", "starting_structure": "a calculated one from the Materials Project", "slab": {"atoms": 48, "thickness_A": 20.2, "surface_cell": {"a": 3.87, "b": 13.5, "gamma": 90.0}}}, "ground_state": {"method": "r²SCAN", "program": "dft", "energy_above_hull_meV_per_atom": 0, "magnetic_order": "none"}, "notes_on_the_results": {"notes": ["The remaining notes are on the crystal's structure and ground state.", "Learned potentials relaxed some other structures of this formula and put them higher, and DFT didn't calculate them, so one may still be lower."]}, "run_times": {"this_property": ["The learned potential PET-OMat, first guess at the structure, which DFT may not use (24 atoms): 13 s on 4 vCPUs (Intel Xeon).", "The learned potential PET-OMat, screening and relaxations of candidate slabs, 4 runs: from 57 s (at most 112 atoms, 1 face) to 3.8 min (at most 112 atoms, 12 faces) on 16 vCPUs, summing to 7.6 min.", "r²SCAN relaxation in a fixed cell, 4 runs (cell with vacuum): from 37 s (24 atoms, 30 k-points, 4 steps) to 77 s (48 atoms, 20 k-points, 4 steps) on 16 vCPUs, summing to 3.9 min.", "r²SCAN single point, 8 runs: from 25 s (24 atoms, 70 k-points, cell with vacuum) to 90 s (48 atoms, 252 k-points) on 16 vCPUs (AMD EPYC), summing to 6.8 min.", "Together these used 4.9 vCPU-hours.", "These runs were for 4 cuts of its faces together."]}}